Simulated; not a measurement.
{"formula": "Bi2OS2", "space_group": "Cmc2_1", "property": "lattice thermal conductivity", "of": {"temperature_K": 600}, "method": {"name": "the phonons' Boltzmann equation with three-phonon, four-phonon and isotope scattering, and wave-like tunnelling between branches, on forces from r²SCAN", "program": "The DFT code, phono3py 4.13 and FourPhonon 1.3, with our own scripts for the force constants", "known_error": "In our tests near 300 K, some in PBEsol, crystals that were too anharmonic for this method or had imaginary modes came out at 0.3 to 4 times the measured value."}, "notes": ["The crystal is taken as perfectly ordered, and any mixing of its elements on one kind of site, as in a solid solution, would usually lower the conductivity, and greatly if their masses differ widely.", "An element's sites are numbered in the order in which the structure lists them.", "Wavevectors q are in the reciprocal axes of the conventional cell. After ≡ comes the shortest equivalent one.", "The vibrations are calculated without spin–orbit coupling, which can shift them with such heavy atoms.", "The remaining notes are on the crystal's structure and ground state.", "Without spin–orbit coupling, the gap in r²SCAN of a compound of Pb, Bi or Po can be far wider than the real one, as it is in PbTe and Bi₂Te₃.", "With spin–orbit coupling a gap in r²SCAN is usually too narrow, so it needn't be nearer the real one than the gap without."], "caution": "Some of these results are doubtful; see the notes after them.", "values": {"conductivity_W_per_m_K": null}, "structure": {"cell": {"a": 3.924, "b": 15.401, "c": 7.515}, "sites": [["Bi", "4a", 0, 0.0577, 0], ["Bi", "4a", 0, 0.3298, 0.1389], ["O", "4a", 0, 0.1005, 0.7203], ["S", "4a", 0, 0.2989, 0.5002], ["S", "4a", 0, 0.4545, 0.8685]], "relaxed_in": "r²SCAN", "starting_structure": "a calculated one from the Alexandria database"}, "ground_state": {"method": "r²SCAN", "program": "dft", "energy_above_hull_meV_per_atom": 33, "magnetic_order": "none"}, "notes_on_the_results": {"notes": ["The conductivity isn't settled, since at 600 K the calculated widths of its phonons are on average 14.2% of their frequencies, and we trust this perturbation theory only up to 8%. The fitted force constants give no imaginary phonon.", "The solution itself came to 0.82 W/(m K), as a mean over directions. That and the figures below may be far off, and count as no values. In our tests, crystals that were too anharmonic mostly came out at 0.4 to 0.9 times their measured conductivities, but CuI at 4 times. The force constants were fitted to the forces in 142 randomly displaced supercells, with Born charges found by perturbation theory with r²SCAN.", "By direction, the solution came to 1.21 W/(m K) along a, 0.64 along b and 0.62 along c.", "The heat capacity is 1.79 MJ/(m³ K). In displacements as large as classical thermal motion's, the cubic forces are 26% of the harmonic ones. The strongest bonds set that figure, which says little of a loosely held atom. Over all the modes, most of which carry little heat, the phonons' widths are on average 14.2% of their frequencies. Four-phonon collisions make 21% of the scattering of those that carry the heat.", "Half of the heat is carried by phonons below 30 cm⁻¹, and nine tenths below 170, in a spectrum that reaches 487. Half is carried by free paths of over 5.7 nm, in modes that hold 1.0% of the heat capacity. Half is carried by phonons that are faster than 1.6 km/s, and half by those that live longer than 3.6 ps. These medians follow whichever modes still carry the heat, so more scattering can raise them.", "By frequency, in steps of 25 cm⁻¹ from zero, the shares of the heat are 40, 29, 11, 5, 2, 3, 2, 2, 1 and 2%, with 5% above 250. By branch, counted from the lowest at each wavevector, the first 6 carry 28, 18, 19, 3, 3 and 2%, and the other 24 together 26%.", "These are the 8 modes with the largest shares of the heat on this mesh of 810 wavevectors, each with its number of equivalent wavevectors, its frequency, speed and lifetime, and their joint share: branch 3 at q = (0, 0, 1/9), ×2, 14 cm⁻¹, 2.7 km/s, 29 ps, 3.1%; branch 1 at q = (1/15, 1/3, 1/9), ×8, 15 cm⁻¹, 1.7 km/s, 15 ps, 2.8%; branch 1 at q = (1/15, 0, 0), ×2, 11 cm⁻¹, 2.0 km/s, 37 ps, 2.6%; branch 1 at q = (1/15, 0, 1/9), ×4, 13 cm⁻¹, 1.7 km/s, 29 ps, 2.5%; branch 3 at q = (1/15, 0, 1/9), ×4, 27 cm⁻¹, 3.4 km/s, 6.8 ps, 2.3%; branch 3 at q = (1/15, 0, 0), ×2, 22 cm⁻¹, 3.7 km/s, 8.7 ps, 2.1%; branch 1 at q = (0, 1/3, 1/9), ×4, 11 cm⁻¹, 1.5 km/s, 24 ps, 2.0%; branch 2 at q = (0, 0, 1/9), ×2, 10 cm⁻¹, 1.9 km/s, 39 ps, 1.9%. The modes nearest Γ also stand for the longer waves that the mesh misses, so their shares, and those of the lowest frequencies, depend on the mesh. The four-phonon rates are sampled at random, so the lifetime and share of a mode that is scattered mostly that way can be far off.", "It would be 15% higher without four-phonon scattering, the same with one isotope of each element, and the same by relaxation times, which treat every collision as resisting the flow. Tunnelling between modes gives 46% of it, or 0.38 W/(m K), which is left out of the shares of the heat above. Our own correction for the longest sound waves, which phono3py's mesh samples poorly, gives 7% of the conductivity. In grains of 100 nm, whose walls scatter every phonon, it is 0.77 W/(m K), or 94% as much. Of the heat in those grains, tunnelling aside, half is carried below 34 cm⁻¹ and nine tenths below 183, and the lowest three branches carry 61%. With the bulk crystal's tunnelling, the conductivity within such a grain is 1.13 W/(m K) along a, 0.61 along b and 0.56 along c. Tunnelling isn't calculated again for the mean values without four-phonon scattering, with one isotope of each element and in grains, but is held at 0.38 W/(m K).", "By the fitted force constants, the lowest optical mode at Γ is 40 cm⁻¹, moving the atoms mostly along a, with 100% of its kinetic energy on Bi (98% on Bi2); and the lowest mode of the waves that double the cell, at q = (1, 0, 1/2) ≡ (0, 1, 1/2), is 27 cm⁻¹, with 85% of its kinetic energy on Bi (43% on Bi1 and 42% on Bi2) and 12% on S. Under 40 cm⁻¹ the fit can be off by tens of cm⁻¹, and can hide a weak instability.", "At 600 K its phonons are strongly damped. Heat then also shifts their frequencies, which is left out, and can change the value by a third or more.", "A separate calculation of its harmonic spectrum, by frozen waves, found no imaginary mode at its own wavevectors.", "The remaining notes are on the crystal's structure and ground state.", "The crystal lies 33 meV per atom above another structure of this formula, one from the Materials Project in space group P4/nmm."]}, "run_times": {"this_property": ["Drawing of randomly displaced supercells: 2 s on 4 vCPUs (AMD EPYC).", "r²SCAN single point, 96 runs: from 8 s (40 atoms, 2×2×2 k-mesh) to 44 s (50 atoms, 3×3×3 k-mesh) on 16 vCPUs (AMD EPYC), summing to 23 min.", "r²SCAN single point, 50 runs: from 18 s (30 atoms, 2×2×2 k-mesh) to 33 s (50 atoms, 4 k-points) on 4 vCPUs (AMD EPYC), summing to 19 min.", "r²SCAN DFPT permittivity and Born charges with their ground state (10 atoms, 80 k-points, further k-points of its own for the field's response): 29 s on 16 vCPUs (AMD EPYC).", "phono3py and FourPhonon, phonon Boltzmann transport with three-phonon scattering and randomly sampled four-phonon processes, after a fit of force constants to given forces (10 atoms, 810 three-phonon q-points): 3.9 min on 16 vCPUs (AMD EPYC).", "Together these used 8.7 vCPU-hours."]}}